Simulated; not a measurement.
{"formula": "CaPb2US6", "space_group": "P2_1/c", "property": "electric field gradients and quadrupole couplings", "method": {"name": "r²SCAN+rVV10", "program": "dft", "known_error": "In our tests on 74 crystals, 83 quadrupole couplings of various elements lay typically 10% from the measured ones, and within 25% four times in five, though small ones can be far off."}, "notes": ["The gradients are for atoms at rest. Vzz is the tensor's principal value of largest size. A coupling is the size of eQVzz/h, for the isotope's tabulated quadrupole moment Q (Stone, IAEA, INDC(NDS)-0833, 2021). A site's number counts its element's sites in the structure's order. The gradients are calculated with harder PAW data than usual, which can change the gradients at elements other than U by about a tenth.", "Spin–orbit coupling is left out, which can move the gradients at and beside Pb and U. In our tests it moved some heavy elements' by next to nothing, and Bi's in Bi₂Se₃ by over half.", "The remaining notes are on the crystal's structure and ground state.", "Without spin–orbit coupling, the gap in r²SCAN+rVV10 of a compound of Pb, Bi or Po can be far wider than the real one, as it is in PbTe and Bi₂Te₃.", "With spin–orbit coupling a gap in r²SCAN+rVV10 is usually too narrow, so it needn't be nearer the real one than the gap without."], "caution": "Some of these results are doubtful; see the notes after them.", "values": {"sites": {"Ca": {"Vzz_1e21_V_per_m2": 0.7, "asymmetry": 0.96, "isotope": "43Ca", "quadrupole_coupling_size_MHz": 0.686, "highest_NQR_line_MHz": 0.132}, "Pb": {"Vzz_1e21_V_per_m2": 14.1, "asymmetry": 0.35}, "U": {"Vzz_1e21_V_per_m2": 2.94, "asymmetry": 0.95, "Vzz_axis": "at 34° to its shortest bond (to S)"}, "S1": {"Vzz_1e21_V_per_m2": -2.82, "asymmetry": 0.22, "isotope": "33S", "quadrupole_coupling_size_MHz": 4.74, "highest_NQR_line_MHz": 2.39}, "S2": {"Vzz_1e21_V_per_m2": -2.99, "asymmetry": 0.37, "isotope": "33S", "quadrupole_coupling_size_MHz": 5.01, "highest_NQR_line_MHz": 2.56}, "S3": {"Vzz_1e21_V_per_m2": 4.12, "asymmetry": 0.35, "isotope": "33S", "quadrupole_coupling_size_MHz": 6.91, "highest_NQR_line_MHz": 3.53}}}, "structure": {"cell": {"a": 6.836, "b": 7.405, "c": 11.859, "beta": 122.83}, "sites": [["Ca", "2a", 0, 0, 0], ["Pb", "4e", 0.2117, 0.0722, 0.7336], ["U", "2d", 0.5, 0, 0.5], ["S", "4e", 0.1399, 0.1761, 0.4489], ["S", "4e", 0.2629, 0.7084, 0.4291], ["S", "4e", 0.3896, 0.0471, 0.2593]], "relaxed_in": "r²SCAN+rVV10", "starting_structure": "a calculated one from the Alexandria database"}, "ground_state": {"method": "r²SCAN+rVV10", "program": "dft", "energy_above_hull_meV_per_atom": 69, "magnetic_order": "none"}, "notes_on_the_results": {"notes": ["Where the asymmetry is near 1, Vzz's sign and axis say little."]}, "run_times": {"this_property": ["r²SCAN+rVV10 single point with electric field gradients (20 atoms, 90 k-points, 800 eV cutoff): 97 s on 16 vCPUs (Intel Xeon)."]}}